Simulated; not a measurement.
{"formula": "MgAg8Ga2", "space_group": "C2/m", "property": "relaxed structure and formation energy", "method": {"name": "r²SCAN", "program": "dft", "known_error": "On alloys and other crystals with few anions or none in our tests, it missed measured formation enthalpies by 0.05 eV per atom and volumes by 1.5% on average. Its competing phases and elements may have used any of our builds. Put on one zero, their energies agreed within 0.13 meV per atom in nine of ten, but about one magnetic run in fifty ended in another state."}, "notes": ["A learned potential took the relaxation's first steps, and DFT finished it. No distortion of lower symmetry was looked for, except any that an order of spins or orbitals brings, so the crystal may be unstable against one.", "The hull is built from a list of measured and predicted phases of these elements, in the same method. Most of those were relaxed by a learned potential and then loosely by DFT, which in a few left the potential's cell as it was.", "In our tests the cohesive energies of 22 transition metals missed by 0.4 eV per atom on average, and a compound carries its elements' errors in proportion.", "The states at the Fermi level are averaged over about 0.1 eV.", "A label such as Ag1 counts that element's sites, in the structure's order.", "The formation energy is relative to hcp Mg, fcc Ag and α-Ga.", "Our list of phases has no other structure of this formula, so none was compared."], "values": {"formation_energy_eV_per_atom": -0.043, "energy_above_hull_meV_per_atom": 12, "cohesive_energy_eV_per_atom": 2.8, "band_gap_eV": 0.0, "states_at_fermi_level_per_eV_per_atom": 0.24, "unenhanced_sommerfeld_coefficient_mJ_per_K2_per_mol_of_atoms": 0.58, "density_g_per_cm3": 9.08, "volume_Å3_per_atom": 17.06, "magnetic_order": "none", "dimensions_of_bonding": 3, "is_polar": false, "nearest_neighbours_Å": {"Ag–Ga": 2.75, "Mg–Ag": 2.85}, "neighbours": {"Mg": "12 Ag (2 at 2.85, 6 at 2.91 and 4 at 2.94 Å) [cuboctahedron]", "Ag1": "3 Ga (2 at 2.84 and 1 at 2.91 Å), 8 Ag at 2.86 to 2.95 Å and 1 Mg at 2.91 Å [cuboctahedron]", "Ag2": "3 Ga (1 at 2.75 and 2 at 2.91 Å), 1 Mg at 2.85 Å and 8 Ag at 2.85 to 2.92 Å [cuboctahedron]", "Ag3": "3 Ga (1 at 2.80 and 2 at 2.85 Å), 7 Ag at 2.86 to 2.94 Å and 2 Mg at 2.94 Å [cuboctahedron]", "Ag4": "1 Ga at 2.80 Å, 9 Ag at 2.88 to 2.95 Å and 2 Mg at 2.91 Å [cuboctahedron]", "Ga": "10 Ag at 2.75 to 2.91 Å and 2 Ga at 3.01 Å [cuboctahedron]"}, "lowest_mixture_of_other_formulas": [{"formula": "Ag7Ga2", "space_group": "P-62m", "share_of_atoms": 0.593, "formation_energy_eV_per_atom": -0.014, "structure_is_by_analogy": true}, {"formula": "Mg2Ag6Ga", "space_group": "P4_2/mnm", "share_of_atoms": 0.399, "formation_energy_eV_per_atom": -0.114, "structure_is_from": "Alexandria"}, {"formula": "Mg2Ga5", "space_group": "I4/mmm", "share_of_atoms": 0.008, "formation_energy_eV_per_atom": -0.137, "structure_is_from": "the Materials Project"}], "energy_above_that_mixture_meV_per_atom": 12}, "structure": {"cell": {"a": 14.625, "b": 4.144, "c": 6.45, "beta": 106.17}, "sites": [["Mg", "2a", 0, 0, 0], ["Ag", "4i", 0.0945, 0, 0.4607], ["Ag", "4i", 0.1821, 0, 0.9211], ["Ag", "4i", 0.3603, 0, 0.8011], ["Ag", "4i", 0.4523, 0, 0.2687], ["Ga", "4i", 0.2753, 0, 0.3554]], "relaxed_in": "r²SCAN", "before_relaxation": {"source": "a calculated one from the Alexandria database", "space_group": "C2/m", "cell": {"a": 14.893, "b": 4.156, "c": 6.525, "beta": 106.24}, "sites": [["Mg", "2a", 0, 0, 0], ["Ag", "4i", 0.0944, 0, 0.4598], ["Ag", "4i", 0.1816, 0, 0.9199], ["Ag", "4i", 0.3595, 0, 0.8021], ["Ag", "4i", 0.4535, 0, 0.2682], ["Ga", "4i", 0.276, 0, 0.3562]]}}, "notes_on_the_results": {"notes": ["The relaxed crystal is itself among the listed phases, one from Alexandria.", "No lower state came from starting with parallel or opposed spins."]}, "run_times": {"relaxation_and_ground_state": ["The learned potential PET-MAD, first guess at the structure, which DFT may not use (11 atoms): 11 s on 4 vCPUs (Intel Xeon).", "r²SCAN single point, 4 runs (11 atoms): from 20 s (60 k-points, spin-polarised) to 26 s (200 k-points, light settings) on 4 vCPUs (Intel Xeon), summing to 95 s.", "r²SCAN single point, 9 runs: from 6 s (11 atoms, 200 k-points, spin-polarised, light settings) to 32 s (22 atoms, 100 k-points, spin-polarised, light settings) on 16 vCPUs, summing to 2.5 min.", "r²SCAN relaxation, 2 runs (11 atoms): 13 s (225 k-points, 8 steps) and 28 s (512 k-points, 7 steps) on 16 vCPUs (AMD EPYC).", "r²SCAN single point with band energies (11 atoms, 240 k-points, bands at 366 k-points): 12 s on 16 vCPUs (AMD EPYC).", "Together these used 61 vCPU-minutes."]}}